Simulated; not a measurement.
{"formula": "Cs2CuCl4", "space_group": "Pnma", "property": "relaxed structure and ground state", "method": {"name": "rVV10", "program": "VASP 6.6.1", "in_general": "The crystal is relaxed with density functional theory in VASP, a plane-wave PAW code, using rVV10, a nonlocal van der Waals functional, with spin. DFT starts from a learned potential's guess (PET-MAD or PET-OMat) where that lies near the starting structure, and from the starting structure too where the guess goes far. A few collinear magnetic orders are tried wherever a moment survives, and the relaxation keeps the starting symmetry unless such an order lowers it. All this is at 0 K, for perfectly ordered crystals, without zero-point energy, spin–orbit coupling or a Hubbard U. VASP gives the energies, forces and stresses, and our own optimiser moves the atoms and the cell, with the stress corrected for the finite cutoff."}, "structure": {"cell": {"a": 9.697, "b": 7.499, "c": 12.229}, "sites": [["Cs", "4c", 0.0092, 0.25, 0.1687], ["Cs", "4c", 0.1323, 0.25, 0.606], ["Cu", "4c", 0.2298, 0.25, 0.9189], ["Cl", "4c", -0.001, 0.25, 0.8776], ["Cl", "4c", 0.3501, 0.25, 0.0792], ["Cl", "8d", 0.2062, 0.0201, 0.3571]], "relaxed_in": "rVV10", "starting_structure": "a measured one from the Crystallography Open Database", "before_relaxation": {"space_group": "Pnma", "cell": {"a": 9.76, "b": 7.609, "c": 12.397}, "sites": [["Cs", "4c", 0.0056, 0.25, 0.1748], ["Cs", "4c", 0.134, 0.25, 0.6032], ["Cu", "4c", 0.2305, 0.25, 0.9181], ["Cl", "4c", 0.0054, 0.25, 0.8812], ["Cl", "4c", 0.343, 0.25, 0.0751], ["Cl", "8d", 0.2063, 0.0112, 0.3556]]}}, "values": {"volume_Å3_per_atom": 31.76, "density_g_per_cm3": 3.52, "formation_energy_eV_per_atom": -1.591, "band_gap_eV": 0.31, "least_direct_gap_eV": 0.31, "magnetic_order": "antiferromagnetic", "net_spin_moment_μB_per_formula_unit": 0.0, "largest_atomic_spin_moment_μB": 0.51}, "measured": ["Measured at an unlisted temperature: a = 9.760 Å, b = 7.609 Å and c = 12.397 Å (McGinnety, Journal of the American Chemical Society 94, 8406, 1972; COD 4124510). The relaxed volume is 3.4% smaller. In the measured cell, the relaxed fractional coordinates put every atom within 0.09 Å of its measured place."], "notes_on_the_results": {"notes": ["Relaxed Cs₂CuCl₄: space group Pnma, 28 atoms in the primitive cell, 31.76 Å³ per atom, 3.52 g/cm³", "Neighbours: Cs1 has 9 Cl at 3.42 to 3.79 Å and 1 Cu at 3.73 Å. Cs2 has 11 Cl at 3.55 to 4.00 Å and 2 Cu at 3.91 and 3.94 Å. Cu has 4 Cl (2 at 2.25, 1 at 2.28 and 1 at 2.29 Å) [CuCl₄, with angles of 99, 101, 128 and 134°]. Cl1 has 1 Cu at 2.29 Å and 5 Cs (3 at 3.56 and 2 at 3.79 Å). Cl2 has 1 Cu at 2.28 Å and 5 Cs at 3.45 to 3.77 Å. Cl3 has 1 Cu at 2.25 Å and 5 Cs at 3.42 to 4.00 Å.", "DFT ends in this structure both from the starting structure and from a learned potential's guess.", "Formation energy: −1.591 eV per atom, from bcc Cs (space group Im-3m), fcc Cu (space group Fm-3m) and Cl₂ molecules.", "Magnetism: undecided, since the lowest states are too close to rank with confidence. One has a net moment of 0.5 μB per formula unit, and the results here are for another, which is antiferromagnetic, with no net moment. Spins are opposed in all of the Cu–Cu pairs at 6.15 Å and in none at 6.37 Å. The spins form alternating (010) layers, 3.7 Å apart. The moments within atomic spheres, whose radii are about 0.4 of each atom's shortest bond and so grow with it, are Cu ±0.51, Cl1 ±0.07, Cl2 ±0.09, Cl3 ±0.08 μB. With these spins parallel, the net moment is 1.00 μB per formula unit, which counts the spin outside the spheres too.", "No state is clearly lower than this one, of those found from 11 collinear starts. On the structure relaxed from parallel spins, rougher runs with fewer k-points give the states these energies in meV per Cu, by the share of Cu–Cu pairs that are opposed: half at 6.15 Å and all at 6.37 Å, −1.6; half at 6.15 Å and half at 6.37 Å, −1.5; half at 6.15 Å and none at 6.37 Å, −1.4; this order (all at 6.15 Å and none at 6.37 Å), −1.0; parallel, 0. With the full k-points, and relaxed only where that promised a gain, this state lies 0.9 meV per Cu below parallel spins. Relaxing this order promised next to no gain, so its structure is the one to which the parallel start relaxed. The gap depends on the order: in rVV10 and on the same k-points, the other state, with a net moment of 0.5 μB per formula unit, has a gap that is 0.05 eV narrower. In the rougher runs, an opposed order at −1.6 meV per Cu has a gap in rVV10 that is 0.20 eV wider than parallel spins'. The list leaves out further states, from −0.9 up.", "Band gap (rVV10): 0.31 eV, direct, at Γ. The valence bands are as high at the zone-boundary point k = (0, 0, 0.5), to within 0.01 eV. Here k is in the reciprocal axes of the conventional cell."]}, "run_times": {"this_calculation": ["The learned potential PET-MAD, first guess at the structure, which DFT may not use (28 atoms): 10 s on 4 vCPUs (AMD EPYC).", "VASP, rVV10 single point, 22 runs: from 87 s (28 atoms, 12 k-points, light settings) to 31 min (56 atoms, 18 k-points, spin-polarised) on 32 vCPUs, summing to 3.5 h.", "The learned potential PET-OMat, finite-difference Hessian to precondition DFT's relaxation, 2 runs (28 atoms): 15 to 17 s each on 4 vCPUs (AMD EPYC).", "VASP, rVV10 relaxation, 2 runs (28 atoms, spin-polarised): 10 min (8 k-points, 4 steps) and 71 min (24 k-points, 8 steps) on 32 vCPUs (Intel Xeon).", "VASP, rVV10 single point with band energies (28 atoms, 36 k-points, bands at 73 k-points, spin-polarised): 28 min on 32 vCPUs (AMD EPYC).", "Together these used 171 vCPU-hours."]}}